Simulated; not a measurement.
{"formula": "SrPdO(AsO4)", "space_group": "C2/c", "property": "orbital make-up of the electronic states", "method": {"name": "r²SCAN, with Löwdin's projections of the states", "program": "our DFT code", "known_error": "In our tests on 61 crystals, our DFT code and VASP agreed within 0.05 eV on a centre and 1 point on a share nine times in ten, but another choice of orbitals often changes a share by 10 to 60% of itself, and typically moves a centre by 0.1 eV, or by 0.3 for an early metal's d and 0.7 for a metal's p."}, "notes": ["Our DFT code projects the states on free atoms' orbitals, made orthogonal by Löwdin's method, and our own script averages over energy, so counts and shares are approximate.", "A shell's centre is the mean energy of the middle 80% of its filled states, over all its element's atoms, and its marks are the means around their 10% and 90% points. Its count includes its share of the bonds, so a formally empty shell has one too.", "What a shell has below the lowest energy that is counted, as in the 2s bands of N, O and F, is left out, so its count can be short.", "Energies are from the valence-band top, and states are counted down to −12 eV, or −17 for As 4s. A shell may have gaps between its marks, so its centre is a mean and needn't be a level. Weight in a distant band can pull a mark far out, and the centre too.", "The shares of the highest filled and the lowest empty state are means over any states that are degenerate with them. Those within 0.3 eV can differ, since a flatter band nearby can outweigh that state.", "The rest of the states lies in shells that aren't named, such as most elements' outer s, or in no orbital, as between the atoms. Most metals' empty p shells aren't projected on, so their neighbours' counts and shares take in part of that weight.", "The empty d shell of Sr is projected on for the shares, and not for the counts.", "The d shell of Sr is wide enough to take in part of the neighbours' states, so its weight in the filled states can be too high.", "The remaining notes are on the crystal's structure and ground state.", "r²SCAN can choose the wrong magnetic order, or give one to a crystal that really has none."], "caution": "The crystal's structure or ground state is in some doubt; see the notes after the results.", "values": {"filled_shells": {"Pd 4d": {"electrons_per_atom": 8.2, "centre_eV": -2.59, "lower_mark_eV": -5.8, "upper_mark_eV": -0.4}, "As 4s": {"electrons_per_atom": 0.5, "centre_eV": -8.69, "lower_mark_eV": -8.9, "upper_mark_eV": -7.4}, "As 4p": {"electrons_per_atom": 1.2, "centre_eV": -5.03, "lower_mark_eV": -6.1, "upper_mark_eV": -2.7}, "O 2p": {"electrons_per_atom": 5.0, "centre_eV": -2.98, "lower_mark_eV": -6.1, "upper_mark_eV": -0.9}}, "shares_within_0.3_eV_of_the_valence_band_top_percent": {"Pd 4d": 47, "O 2p": 46, "Sr 4d": 1, "the rest": 6}, "shares_within_0.3_eV_of_the_conduction_band_bottom_percent": {"Pd 4d": 50, "O 2p": 46, "Sr 4d": 1, "the rest": 3}, "shares_of_the_highest_filled_state_percent": {"O 2p": 47, "Pd 4d": 46, "Sr 4d": 1, "the rest": 6}, "shares_of_the_lowest_empty_state_percent": {"Pd 4d": 54, "O 2p": 41, "the rest": 4}}, "structure": {"cell": {"a": 7.273, "b": 9.362, "c": 6.825, "beta": 103.35}, "sites": [["Sr", "4e", 0, 0.3621, 0.25], ["Pd", "4a", 0, 0, 0], ["As", "4e", 0, 0.7132, 0.25], ["O", "4e", 0, 0.0867, 0.25], ["O", "8f", 0.1273, 0.3931, 0.9282], ["O", "8f", 0.1362, 0.1792, 0.636]], "relaxed_in": "r²SCAN", "starting_structure": "a calculated one from the Alexandria database"}, "ground_state": {"method": "r²SCAN", "program": "our DFT code", "energy_above_hull_meV_per_atom": 71, "magnetic_order": "antiferromagnetic"}, "notes_on_the_results": {"notes": ["The remaining notes are on the crystal's structure and ground state.", "In r²SCAN, a gap as narrow as this crystal's is often half the real one, or less."]}, "run_times": {"this_property": ["Our DFT code, r²SCAN single point with density of states, 2 runs (16 atoms, 294 k-points, 900-point k-mesh for the density of states, spin-polarised): 3.0 to 3.2 min each on 16 vCPUs (AMD EPYC).", "Of these, the runs added for the analysis of the shells (methods run: r²SCAN) used 47 vCPU-minutes.", "Of these, the runs added for the analysis of the band edges (methods run: r²SCAN) used 51 vCPU-minutes.", "A calculation may also rest on runs that weren't added for it."]}}